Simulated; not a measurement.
{"formula": "Y3Ru2Sn", "space_group": "P4/mmm", "property": "plasma frequency and Fermi velocity", "method": {"name": "r²SCAN", "program": "The DFT code and BoltzTraP2 26.3.1", "known_error": "In our tests on 28 metals, its plasma frequencies missed the measured ones by 13% in the median and were mostly too high, most of all in the magnets Fe and FeSn, at 1.7 and 2.6 times the measured."}, "notes": ["BoltzTraP2 interpolated the bands from 162 irreducible k-points. The sums over the Fermi surface are at 300 K, without spin–orbit coupling. The plasma frequency is Drude's, unscreened. All electrons are taken to have one mean free path λ, which isn't calculated. Correlations that make electrons heavier are left out."], "values": {"plasma_frequency_eV": 4.76, "rms_fermi_velocity_1e5_m_per_s": 6.98, "resistivity_times_mean_free_path_1e-16_ohm_m2": 15.8, "lowest_plasma_frequency_eV": 4.33, "highest_plasma_frequency_eV": 4.96, "resistivity_times_mean_free_path_along_best_axis_1e-16_ohm_m2": 14.8, "resistivity_times_mean_free_path_along_worst_axis_1e-16_ohm_m2": 18.2}, "structure": {"cell": {"a": 3.496, "c": 10.729}, "sites": [["Y", "1a", 0, 0, 0], ["Y", "2g", 0, 0, 0.3043], ["Ru", "2h", 0.5, 0.5, 0.1587], ["Sn", "1d", 0.5, 0.5, 0.5]], "relaxed_in": "r²SCAN", "starting_structure": "a calculated one from the Alexandria database"}, "ground_state": {"method": "r²SCAN", "program": "dft", "energy_above_hull_meV_per_atom": 87, "magnetic_order": "none"}, "notes_on_the_results": {"notes": ["The plasma frequency is 4.96 eV in the ab plane and 4.33 along c, with a root mean square of 4.76. On their own k-mesh, these sums have 0.39 states per eV and atom at the Fermi level.", "The resistivity times λ is 14.8 × 10⁻¹⁶ Ω m² in the ab plane and 18.2 along c, with a harmonic mean of 15.8."]}, "run_times": {"this_property": ["r²SCAN single point with band energies, 2 runs (6 atoms, 324 k-points): 13 s (bands at 72 k-points) and 16 s (bands at 162 k-points) on 4 vCPUs (AMD EPYC).", "r²SCAN single point with band energies (6 atoms, 324 k-points, bands at 320 k-points): 14 s on 16 vCPUs (Intel Xeon).", "BoltzTraP2, band interpolation and Boltzmann transport, 2 runs (6 atoms, 5 bands): 7 s (72 irreducible k-points) and 7 s (162 irreducible k-points) on 4 vCPUs (AMD EPYC).", "Together these used 6.6 vCPU-minutes."]}}